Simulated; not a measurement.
{"formula": "Zn2AlO2N", "space_group": "Cmc2_1", "property": "point defect", "of": {"defect": "interstitial H"}, "method": {"name": "r²SCAN supercell at one k-point, searched from several starting structures in PBEsol, corrected for its size, and set against HSE06's band edges", "program": "VASP 6.6.1, with our DFT code for the band edges and the permittivity, and pydefect 0.10.1 for the correction", "known_error": "Hydrogen's levels were 0.07 eV from measured ones on average in eight semiconductors, though in wide gaps it came out deep where a shallow state is also seen; formation energies were 0.5 eV off for Schottky and Frenkel pairs, nearly all in halides, and a like calculation of neutral oxygen vacancies was 0.8 eV off."}, "notes": ["Charges from +1 to −1 were calculated, in a supercell of 72 atoms whose images lie 9.5 Å apart. There, at one mean-value k-point, away from Γ, VASP relaxed twelve defect structures with PBEsol, and then, with r²SCAN, the best at each charge that the defect held. A relaxation stops, often at its first step in the second functional, once it is predicted to gain under 4 meV more in the first or 8 meV in the second, and that gain is counted. One that runs out of steps may have up to 50 meV left. The size correction (after Kumagai and Oba) uses a static permittivity of 8.0 to 10.1 by axis.", "Only its likeliest places were calculated, so a lower one may have been missed. Only the nearest neighbours are listed, so longer bonds may be left out. HSE06 often makes so wide a gap too narrow, by a few tenths of an eV or, in the widest, by over 2 eV, so levels may lie further from one edge or both than is given, and one just inside the true gap may be missed. The edges' error also passes into the formation energies of charged states, and of those with a shallow or localised carrier.", "The remaining notes are on the crystal's structure and ground state.", "The gap of an oxide of Zn, Cd, In or tetravalent Sn in r²SCAN is often half the real one."], "structure": {"cell": {"a": 9.463, "b": 5.531, "c": 5.169}, "sites": [["Zn", "8b", 0.1594, 0.1751, 0], ["Al", "4a", 0, 0.3406, 0.4963], ["O", "8b", 0.1551, 0.1761, 0.6045], ["N", "4a", 0, 0.3548, 0.1405]], "relaxed_in": "r²SCAN", "starting_structure": "a calculated one from the Alexandria database"}, "values": {"host_band_gap_eV": 3.31, "stable_charges": [1, 0], "transition_levels": [{"charges": "+1/0", "above_valence_band_eV": 3.26, "below_conduction_band_eV": 0.05, "kind": "shallow donor"}], "formation_energy_with_fermi_level_at_valence_band_top_eV": {"+1": -0.98, "0": 2.29, "-1": 5.61}, "formation_energy_with_fermi_level_in_mid_gap_eV": 0.68, "growth_for_these_energies": {"favours_the_defect": "most", "chemical_potentials_from_elements_at_0_K_eV": {"H": -0.71}, "in_equilibrium_with": ["H₂ gas at 1000 K and 1 bar"]}}, "ground_state": {"method": "r²SCAN", "program": "our DFT code", "energy_above_hull_meV_per_atom": 10, "magnetic_order": "none"}, "notes_on_the_results": {"notes": ["Aligned by the mean electrostatic potential, HSE06's valence-band top lies 0.75 eV below r²SCAN's, and its conduction-band bottom 0.25 eV above r²SCAN's, whose gap is 2.31 eV with the supercell's settings. Unless it is said below, a deep level stays put while those edges move, so its depth changes by that edge's shift.", "The level (+1/0) is shallow: no deeper state of its electron was found by a search that began in PBEsol, and a hydrogen-like model with a calculated band mass of 0.28 free-electron masses binds it by roughly 0.049 eV. No negative state was found to be stable in the gap (though −1 misses by only 0.02 eV).", "At a charge of +1, it has 1 N at 1.03 Å.", "At a charge of −1 it or the atoms near it can rearrange, but the best such structure that was found misses being stable by 0.02 eV where it comes nearest: it has 2 Zn at 1.64 to 1.86 Å.", "H₂ is taken as no richer than at 1000 K and 1 bar, and all else is at 0 K. Steam and hydrogen's other gaseous compounds are counted only as solids at 0 K, so in a crystal that hydrogen reduces easily the true formation energy is higher. With the Fermi level less than 0.98 eV above the valence-band top its energy is below zero, so it would form until it had pushed the Fermi level back."]}, "run_times": {"this_property": ["Our DFT code, r²SCAN single point (12 atoms, 72 k-points): 8 s on 4 vCPUs (AMD EPYC).", "Our DFT code, HSE06 single point with band energies (12 atoms, 105 k-points, bands at 4 k-points): 80 s on 16 vCPUs (AMD EPYC).", "Our DFT code, r²SCAN single point with band energies (12 atoms, 126 k-points, bands at 4 k-points): 25 s on 4 vCPUs (Intel Xeon Platinum 8259CL).", "Our DFT code, r²SCAN DFPT Γ-point phonons, permittivity and Born charges with their ground state (12 atoms, 120 k-points, further k-points of its own for the field's response): 38 s on 16 vCPUs (AMD EPYC).", "pydefect, finite-size charge corrections, 12 runs: 2 to 3 s each on 4 vCPUs, summing to 28 s.", "Its runs, timed or not, include those on the perfect crystal, and any on an element, but not those behind its hull of competing phases."]}}